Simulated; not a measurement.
{"series": "Knocking Hf, kicked with any ligands of its own, off amorphous HfO₂ with 6.7 OH per nm², along the normal, after a modification (added HCl)", "what_changes": "the coverage, and with it the site", "about": "These values are gathered from the members' own records, and the series may have further members that aren't given here. A pair of members is compared in the methods that have both. The methods disagree on it if two put it in opposite orders, each by more than any stated margin, and it's otherwise too close to tell if one is within that margin. Signs are counted likewise. A percentage is null where the mean size is within the margin. Agreement between methods doesn't show that they're right.", "quantities": [{"quantity": "the least kick that takes it off, in eV", "methods_and_checks": ["Molecular dynamics in r²SCAN in VASP, on few k-points, with each threshold found to within 3%. Where surfaces are compared, each has one site, chosen for its few bonds to the host, and beside a foreign atom if any is. It needn't be the easiest site. A group's atoms all get the same velocity, and the threshold for a recoil of just one of them could be quite different. A sample was searched again in other functionals. Three thresholds in r²SCAN were checked against electron-beam damage. A threshold's largest part is the energy to free an atom, which was checked by 24 elements' cohesive energies, without zero-point or spin–orbit terms. In r²SCAN those are a mean of 0.36 eV (6%) off, and the differences between elements 0.51 eV (25%), of which 94% have the right sign. The three thresholds meet the marks that were set beforehand, and those differences miss theirs, of 20%. Neither check has a surface of this sort, so it's unchecked."], "members": [{"member": "none: Hf(OH) from atom 70, with 5 bonds to O", "note": "HfO(OH)₂ leaves. Its own record lists doubts.", "r²SCAN": 16.1}, {"member": "1 in the cell, or 0.8 per nm²: HfCl from atom 81, with 6 bonds to O", "note": "HfClO(OH) leaves. After a weaker kick it comes back while moving fast sideways, and might then bounce off. Its own record lists doubts.", "r²SCAN": 19.9}, {"member": "4 in the cell, or 3.3 per nm²: HfCl(OH₂) from atom 63, with 5 bonds to O", "note": "HfCl(OH)₃ leaves. Its own record lists doubts.", "r²SCAN": 11.1}, {"member": "6 in the cell, or 5.0 per nm²: HfCl₂ from atom 63, with 5 bonds to Cl and O", "note": "HfCl₃(OH) leaves. Its own record lists doubts.", "r²SCAN": 6.94}, {"member": "8 in the cell, or 6.7 per nm²: HfCl₃(OH₂) from atom 63, with 2 bonds to O", "note": "HfCl₃(OH)(OH₂) leaves. Its own record lists doubts.", "r²SCAN": 4.82}]}, {"quantity": "the frozen removal energy, in eV", "methods_and_checks": ["In VASP, on few k-points. The energy to take the kicked atoms far away with every atom frozen, theirs and the slab's, as single points on the r²SCAN structure. The slab and the free atoms are each neutral, and each the lowest that a few starting spins led to. The other methods start from r²SCAN's electronic states, and only rVV10 has long-range dispersion. Nothing relaxes, so it's more than a desorption energy. It can't be measured."], "members": [{"member": "none: Hf(OH) from atom 70, with 5 bonds to O", "note": "Its own record lists doubts.", "r²SCAN": 19.89, "r²SCAN+rVV10": 20.29, "PBEsol": 19.57, "RPBE": 17.47, "HSE06": 19.91}, {"member": "1 in the cell, or 0.8 per nm²: HfCl from atom 81, with 6 bonds to O", "note": "Its own record lists doubts.", "r²SCAN": 21.04, "r²SCAN+rVV10": 21.5, "PBEsol": 20.88, "RPBE": 18.47, "HSE06": 21.03}, {"member": "4 in the cell, or 3.3 per nm²: HfCl(OH₂) from atom 63, with 5 bonds to O", "note": "Its own record lists doubts.", "r²SCAN": 20.05, "r²SCAN+rVV10": 20.47, "PBEsol": 19.82, "RPBE": 17.5, "HSE06": 20.22}, {"member": "6 in the cell, or 5.0 per nm²: HfCl₂ from atom 63, with 5 bonds to Cl and O", "note": "Its own record lists doubts.", "r²SCAN": 16.0, "r²SCAN+rVV10": 16.49, "PBEsol": 15.82, "RPBE": 13.49, "HSE06": 15.96}, {"member": "8 in the cell, or 6.7 per nm²: HfCl₃(OH₂) from atom 63, with 2 bonds to O", "note": "Its own record lists doubts.", "r²SCAN": 9.13, "r²SCAN+rVV10": 9.75, "PBEsol": 9.05, "RPBE": 7.17, "HSE06": 8.87}], "agreement": {"margin": 0.1, "all methods": {"on_each_member's_sign": {"agree": 5, "disagree": 0}, "on_each_pair's_order": {"agree": 9, "disagree": 0, "too_close_to_tell": 1}}, "r²SCAN+rVV10 against r²SCAN": {"on_each_member's_sign": {"agree": 5, "disagree": 0}, "on_each_pair's_order": {"agree": 10, "disagree": 0}, "mean_difference": 0.478, "mean_absolute_difference_as_percent_of_the_mean_size": 2.8, "mean_absolute_difference_in_changes_between_members_as_percent_of_their_mean_size": 1.8}, "PBEsol against r²SCAN": {"on_each_member's_sign": {"agree": 5, "disagree": 0}, "on_each_pair's_order": {"agree": 10, "disagree": 0}, "mean_difference": -0.194, "mean_absolute_difference_as_percent_of_the_mean_size": 1.1, "mean_absolute_difference_in_changes_between_members_as_percent_of_their_mean_size": 2.0}, "RPBE against r²SCAN": {"on_each_member's_sign": {"agree": 5, "disagree": 0}, "on_each_pair's_order": {"agree": 9, "disagree": 0, "too_close_to_tell": 1}, "mean_difference": -2.4, "mean_absolute_difference_as_percent_of_the_mean_size": 13.9, "mean_absolute_difference_in_changes_between_members_as_percent_of_their_mean_size": 4.8}, "HSE06 against r²SCAN": {"on_each_member's_sign": {"agree": 5, "disagree": 0}, "on_each_pair's_order": {"agree": 10, "disagree": 0}, "mean_difference": -0.024, "mean_absolute_difference_as_percent_of_the_mean_size": 0.6, "mean_absolute_difference_in_changes_between_members_as_percent_of_their_mean_size": 3.3}}}]}